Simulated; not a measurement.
{"material": "NbIr₃ on BAs(110)", "family": "metallic compounds on III–V and II–VI semiconductors", "design": {"semiconductor": "BAs", "face": "(110)", "contact": "NbIr3"}, "name": "NbIr₃ on BAs(110)", "semiconductor": "BAs", "semiconductor_face": "(110)", "contact": "NbIr3", "contact_structure": "relaxed from COD 1538111", "contact_space_group": "Pm-3m", "spin": "none, so any magnetic order is left out", "terminating_element": null, "segregated_element": null, "method": "Periodic cells of alternating semiconductor and contact, each with two interfaces and its own orientation of the contact, which takes the strain. The learned potential PET-MAD chose each cell's endings and arrangement. Our DFT code then relaxed all but the semiconductor's middle in r²SCAN (PAW, 480 eV). A barrier joins r²SCAN's Fermi level to the bulk's HSE06 band edges through the electrostatic potential in that middle, with spin–orbit coupling in the valence edge. It and the interface energy are means of the cell's two interfaces. The interface energy is against the bulk semiconductor and the strained contact, whose strain energy is the learned potential's, at the chemical potentials given, which are in the middle of any range that is left free, and against the pure element for any added atoms. That with no reservoir has each cell at the potentials that favour it least, of those that the two crystals allow. A relaxation has settled once its forces are under 0.12 eV/Å and the next step promises under 0.03 eV, or once they are under 0.35 eV/Å and two steps have gained under 0.03 eV.", "check_against_measurements": {"summary": "This method failed its comparison with measurements on such contacts. Against 47 published barriers of cleanly laid contacts on III–V crystals, nearly all pure metals and two on an antimony-covered face, it was 0.30 eV off (root mean square), and 0.19 eV too low on average. The difference between two contacts on one crystal was 0.22 eV off, which is worse than the 0.17 eV of predicting none, though the difference between two semiconductors under one metal did beat that. These compounds, the ordered alloys and interface energies are unchecked. So these values are this method's, and aren't known to be a real contact's.", "properties": {}}, "notes": ["with one cell, the barrier is that of the arrangement found, and another search could give a different one", "arsenic's chemical potential is against its layers as r²SCAN relaxed them, which lie much further apart than in grey arsenic", "every interface is clean and at 0 K; the search lets the outer 3 to 4 Å of each crystal mix, which for a reactive metal can take up most or all of the contact, as that may be only 11 Å thick", "the search is short and can miss the lowest arrangement, and the barriers have no image lowering or band bending", "the k-mesh is shifted to leave out the zone's centre, so states at a band's very edge aren't sampled; a negative barrier means that the Fermi level lies in the band, and its size is rough", "VASP supplied the band edges' small steps from the k-mesh to the true extrema, and the spin–orbit shift"], "caution": "Some of these results are doubtful; see the notes after them.", "electron_barrier_eV": 1.53, "hole_barrier_eV": 0.24, "hse06_band_gap_eV": 1.76, "interface_energy_J_per_m2": 1.66, "interface_energy_with_no_reservoir_J_per_m2": 2.02, "values_are": "means over the cells", "cells_without_a_result": 0, "barrier_standard_error_eV": 0.14, "barrier_standard_error_is": "from the 0.14 eV by which such a contact's cells usually scatter", "chemical_potentials_against_the_elements_eV": {"B": -0.1, "As": -0.1, "Nb": -1.35, "Ir": -0.45}, "cells": [{"contact_face": "(110)", "contact_strains_percent": [0.2, 0.2], "area_angstrom2": 64.8, "formula": "As52B50Ir42Nb12", "electron_barrier_eV": 1.53, "hole_barrier_eV": 0.24, "interface_energy_J_per_m2": 1.66, "rough_electron_barriers_at_the_semiconductors_upper_and_lower_faces_from_the_field_in_its_middle_eV": [1.4, 1.65], "k_mesh": [4, 4, 1], "largest_force_eV_per_angstrom": 0.101, "relaxation_settled": true, "thickest_mixed_layer_angstrom": 0.0, "contact_atoms": 54, "contact_atoms_over_3.6_angstrom_from_the_semiconductors": 32, "structure_from_the_learned_potential": {"lattice_angstrom": [[6.769, 0.0, 0.0], [0.0, 9.573, 0.0], [-1.079, 1.641, 34.651]], "species": ["Ir", "Ir", "Ir", "Ir", "Ir", "Ir", "Nb", "Ir", "Ir", "Ir", "Nb", "Nb", "Ir", "Ir", "Ir", "Ir", "Ir", "Ir", "B", "As", "B", "B", "As", "As", "As", "As", "As", "B", "B", "B", "As", "As", "B", "As", "B", "B", "As", "As", "B", "As", "B", "B", "As", "B", "As", "B", "As", "B", "As", "B", "As", "B", "As", "B", "As", "B", "As", "B", "As", "B", "As", "B", "As", "B", "As", "B", "As", "B", "As", "B", "As", "B", "As", "B", "As", "B", "As", "B", "As", "B", "As", "B", "As", "B", "As", "B", "As", "B", "As", "B", "As", "B", "As", "B", "As", "B", "As", "As", "B", "As", "B", "As", "B", "As", "B", "B", "B", "As", "B", "As", "As", "B", "As", "As", "As", "As", "B", "B", "As", "B", "Ir", "Ir", "Ir", "Ir", "Ir", "Ir", "Ir", "Nb", "Ir", "Nb", "Nb", "Ir", "Ir", "Ir", "Ir", "Ir", "Ir", "Ir", "Nb", "Nb", "Nb", "Ir", "Ir", "Ir", "Ir", "Ir", "Ir", "Ir", "Ir", "Ir", "Nb", "Nb", "Nb", "Ir", "Ir", "Ir"], "cartesian_positions_angstrom": [[0.777, 0.673, -14.62], [0.782, 5.456, -14.611], [5.3, 3.851, -14.614], [3.057, 2.252, -14.591], [3.056, 7.056, -14.561], [5.289, 8.647, -14.558], [0.8, 3.063, -13.27], [0.774, 7.835, -13.252], [3.032, 4.661, -13.273], [5.344, 1.499, -13.226], [2.975, 9.421, -13.171], [5.342, 6.21, -13.177], [5.31, 3.866, -11.925], [0.832, 0.699, -11.884], [0.829, 5.456, -11.841], [3.002, 7.005, -11.804], [5.325, 8.734, -11.799], [3.058, 2.347, -11.791], [4.492, 0.99, -11.308], [3.425, 4.449, -10.56], [1.506, 2.056, -10.36], [1.424, 6.848, -10.316], [0.161, 3.76, -10.172], [0.366, 8.618, -10.177], [4.019, 8.007, -9.912], [5.141, 1.181, -8.603], [1.774, 1.154, -8.494], [3.332, 4.905, -8.476], [3.51, 9.484, -8.425], [6.724, 4.844, -8.42], [1.624, 6.044, -8.414], [5.006, 6.107, -8.397], [0.058, 0.001, -8.38], [3.397, 3.589, -6.859], [5.079, 2.368, -6.853], [1.72, 2.395, -6.818], [6.755, 3.576, -6.792], [6.77, 8.388, -6.723], [1.684, 7.206, -6.724], [3.386, 8.381, -6.701], [5.073, 7.201, -6.68], [-0.004, 0.024, -5.062], [5.086, 5.962, -5.053], [0.005, 4.764, -5.079], [5.069, 1.218, -5.1], [3.38, 0.023, -5.054], [1.697, 5.967, -5.074], [3.393, 4.768, -5.108], [1.693, 1.222, -5.087], [1.692, 2.393, -3.384], [0.0, 8.376, -3.384], [1.692, 7.18, -3.384], [0.0, 3.59, -3.384], [5.077, 2.393, -3.384], [3.384, 8.376, -3.384], [5.077, 7.18, -3.384], [3.384, 3.59, -3.384], [3.384, 4.786, -1.692], [1.692, 1.197, -1.692], [3.384, 0.0, -1.692], [1.692, 5.983, -1.692], [0.0, 4.786, -1.692], [5.077, 1.197, -1.692], [0.0, 0.0, -1.692], [5.077, 5.983, -1.692], [5.077, 7.18, 0.0], [3.384, 3.59, 0.0], [5.077, 2.393, 0.0], [3.384, 8.376, 0.0], [1.692, 7.18, 0.0], [0.0, 3.59, 0.0], [1.692, 2.393, 0.0], [0.0, 8.376, 0.0], [0.0, 0.0, 1.692], [5.077, 5.983, 1.692], [0.0, 4.786, 1.692], [5.077, 1.197, 1.692], [3.384, 0.0, 1.692], [1.692, 5.983, 1.692], [3.384, 4.786, 1.692], [1.692, 1.197, 1.692], [1.692, 2.393, 3.384], [0.0, 8.376, 3.384], [1.692, 7.18, 3.384], [0.0, 3.59, 3.384], [5.077, 2.393, 3.384], [3.384, 8.376, 3.384], [5.077, 7.18, 3.384], [3.384, 3.59, 3.384], [3.379, 4.807, 5.068], [1.699, 1.172, 5.048], [3.383, -0.024, 5.072], [1.683, 6.003, 5.118], [-0.007, 4.81, 5.046], [5.076, 1.176, 5.077], [0.006, -0.018, 5.108], [5.075, 6.006, 5.079], [-0.003, 3.574, 6.668], [1.686, 2.401, 6.674], [3.379, 3.589, 6.723], [5.066, 2.412, 6.73], [3.372, 8.372, 6.786], [5.099, 7.183, 6.797], [-0.0, 8.388, 6.864], [1.683, 7.178, 6.887], [3.43, 4.772, 8.387], [0.084, 4.663, 8.379], [1.63, 1.315, 8.396], [3.364, 0.07, 8.403], [5.142, 5.92, 8.439], [5.017, 1.281, 8.451], [6.72, 0.116, 8.5], [1.72, 5.918, 8.616], [0.612, 3.226, 9.857], [3.6, 8.544, 10.124], [3.737, 3.851, 10.205], [4.92, 6.834, 10.273], [4.809, 2.09, 10.386], [0.059, 9.159, 10.532], [1.24, 5.986, 10.795], [6.477, 7.042, 11.729], [1.87, 4.06, 11.74], [6.446, 2.262, 11.814], [4.265, 0.644, 11.834], [4.227, 5.549, 11.847], [2.0, 8.665, 11.895], [1.999, 1.497, 13.154], [4.202, 3.096, 13.119], [6.416, 4.676, 13.169], [1.995, 6.315, 13.208], [6.461, 9.47, 13.228], [4.23, 7.877, 13.268], [1.949, 3.902, 14.501], [6.484, 2.29, 14.523], [6.487, 7.067, 14.532], [1.963, 8.7, 14.586], [4.22, 0.716, 14.576], [4.212, 5.491, 14.579], [6.477, 4.689, 15.873], [1.962, 1.517, 15.888], [4.222, 7.888, 15.929], [1.959, 6.294, 15.924], [4.214, 3.102, 15.89], [6.475, 9.483, 15.926], [6.475, 2.305, 17.291], [1.961, 8.69, 17.327], [4.222, 5.49, 17.304], [1.961, 3.897, 17.299], [4.216, 0.71, 17.323], [6.475, 7.086, 17.297], [4.208, 3.092, 18.653], [6.471, 9.487, 18.713], [1.965, 6.299, 18.689], [6.478, 4.696, 18.69], [1.959, 1.508, 18.718], [4.214, 7.897, 18.726]]}, "structure_relaxed_in_r2scan": {"lattice_angstrom": [[6.769, 0.0, 0.0], [0.0, 9.573, 0.0], [-1.077, 1.63, 34.676]], "species": ["Ir", "Ir", "Ir", "Ir", "Ir", "Ir", "Nb", "Ir", "Ir", "Ir", "Nb", "Nb", "Ir", "Ir", "Ir", "Ir", "Ir", "Ir", "B", "As", "B", "B", "As", "As", "As", "As", "As", "B", "B", "B", "As", "As", "B", "As", "B", "B", "As", "As", "B", "As", "B", "B", "As", "B", "As", "B", "As", "B", "As", "B", "As", "B", "As", "B", "As", "B", "As", "B", "As", "B", "As", "B", "As", "B", "As", "B", "As", "B", "As", "B", "As", "B", "As", "B", "As", "B", "As", "B", "As", "B", "As", "B", "As", "B", "As", "B", "As", "B", "As", "B", "As", "B", "As", "B", "As", "B", "As", "As", "B", "As", "B", "As", "B", "As", "B", "B", "B", "As", "B", "As", "As", "B", "As", "As", "As", "As", "B", "B", "As", "B", "Ir", "Ir", "Ir", "Ir", "Ir", "Ir", "Ir", "Nb", "Ir", "Nb", "Nb", "Ir", "Ir", "Ir", "Ir", "Ir", "Ir", "Ir", "Nb", "Nb", "Nb", "Ir", "Ir", "Ir", "Ir", "Ir", "Ir", "Ir", "Ir", "Ir", "Nb", "Nb", "Nb", "Ir", "Ir", "Ir"], "cartesian_positions_angstrom": [[0.8, 0.686, -14.638], [0.778, 5.456, -14.636], [5.31, 3.85, -14.638], [3.05, 2.259, -14.622], [3.051, 7.065, -14.593], [5.284, 8.651, -14.6], [0.795, 3.066, -13.327], [0.768, 7.843, -13.311], [3.037, 4.66, -13.29], [5.369, 1.516, -13.25], [2.958, 9.403, -13.188], [5.352, 6.219, -13.211], [5.319, 3.909, -11.931], [0.832, 0.693, -11.894], [0.798, 5.468, -11.855], [2.993, 7.022, -11.807], [5.321, 8.714, -11.823], [3.041, 2.33, -11.778], [4.454, 0.953, -11.4], [3.438, 4.419, -10.551], [1.491, 2.045, -10.352], [1.419, 6.847, -10.331], [0.198, 3.755, -10.183], [0.355, 8.611, -10.177], [4.028, 8.01, -9.917], [5.13, 1.208, -8.591], [1.772, 1.136, -8.499], [3.339, 4.892, -8.479], [3.513, 9.485, -8.43], [6.726, 4.832, -8.426], [1.632, 6.033, -8.424], [5.012, 6.098, -8.403], [0.04, 0.004, -8.387], [3.399, 3.584, -6.844], [5.076, 2.361, -6.83], [1.72, 2.388, -6.821], [6.749, 3.574, -6.785], [6.769, 8.387, -6.727], [1.682, 7.203, -6.725], [3.389, 8.38, -6.706], [5.072, 7.198, -6.685], [-0.002, 0.021, -5.062], [5.081, 5.963, -5.055], [0.004, 4.765, -5.078], [5.072, 1.212, -5.09], [3.381, 0.023, -5.055], [1.695, 5.968, -5.074], [3.389, 4.772, -5.104], [1.693, 1.219, -5.086], [1.692, 2.393, -3.384], [0.0, 8.376, -3.384], [1.692, 7.18, -3.384], [0.0, 3.59, -3.384], [5.077, 2.393, -3.384], [3.384, 8.376, -3.384], [5.077, 7.18, -3.384], [3.384, 3.59, -3.384], [3.384, 4.786, -1.692], [1.692, 1.197, -1.692], [3.384, 0.0, -1.692], [1.692, 5.983, -1.692], [0.0, 4.786, -1.692], [5.077, 1.197, -1.692], [0.0, 0.0, -1.692], [5.077, 5.983, -1.692], [5.077, 7.18, 0.0], [3.384, 3.59, 0.0], [5.077, 2.393, 0.0], [3.384, 8.376, 0.0], [1.692, 7.18, 0.0], [0.0, 3.59, 0.0], [1.692, 2.393, 0.0], [0.0, 8.376, 0.0], [0.0, 0.0, 1.692], [5.077, 5.983, 1.692], [0.0, 4.786, 1.692], [5.077, 1.197, 1.692], [3.384, 0.0, 1.692], [1.692, 5.983, 1.692], [3.384, 4.786, 1.692], [1.692, 1.197, 1.692], [1.692, 2.393, 3.384], [0.0, 8.376, 3.384], [1.692, 7.18, 3.384], [0.0, 3.59, 3.384], [5.077, 2.393, 3.384], [3.384, 8.376, 3.384], [5.077, 7.18, 3.384], [3.384, 3.59, 3.384], [3.38, 4.807, 5.068], [1.696, 1.174, 5.05], [3.384, -0.022, 5.071], [1.686, 6.003, 5.113], [-0.005, 4.813, 5.046], [5.075, 1.181, 5.076], [0.003, -0.014, 5.106], [5.075, 6.008, 5.078], [0.002, 3.585, 6.674], [1.686, 2.402, 6.681], [3.38, 3.596, 6.73], [5.067, 2.417, 6.729], [3.366, 8.375, 6.784], [5.1, 7.178, 6.801], [0.002, 8.384, 6.855], [1.681, 7.179, 6.875], [3.428, 4.774, 8.401], [0.088, 4.672, 8.39], [1.624, 1.307, 8.402], [3.363, 0.069, 8.409], [5.144, 5.915, 8.452], [5.028, 1.276, 8.447], [6.717, 0.104, 8.502], [1.721, 5.929, 8.619], [0.616, 3.244, 9.864], [3.633, 8.546, 10.122], [3.726, 3.829, 10.206], [4.925, 6.828, 10.277], [4.809, 2.092, 10.382], [0.012, 9.099, 10.537], [1.295, 6.048, 10.799], [6.477, 7.011, 11.753], [1.867, 4.056, 11.746], [6.436, 2.299, 11.813], [4.298, 0.62, 11.825], [4.189, 5.57, 11.841], [2.01, 8.619, 11.882], [1.997, 1.482, 13.194], [4.207, 3.092, 13.162], [6.42, 4.665, 13.21], [2.008, 6.315, 13.216], [6.468, 9.471, 13.203], [4.235, 7.865, 13.328], [1.954, 3.881, 14.531], [6.477, 2.285, 14.543], [6.478, 7.077, 14.575], [1.952, 8.682, 14.607], [4.224, 0.713, 14.588], [4.207, 5.48, 14.6], [6.484, 4.689, 15.878], [1.962, 1.504, 15.885], [4.221, 7.886, 15.938], [1.965, 6.28, 15.936], [4.217, 3.099, 15.916], [6.475, 9.482, 15.926], [6.466, 2.293, 17.308], [1.957, 8.681, 17.336], [4.221, 5.483, 17.321], [1.974, 3.888, 17.313], [4.213, 0.707, 17.322], [6.478, 7.085, 17.308], [4.218, 3.079, 18.689], [6.47, 9.484, 18.719], [1.967, 6.291, 18.715], [6.487, 4.693, 18.682], [1.969, 1.501, 18.713], [4.219, 7.889, 18.728]]}}], "notes_on_the_results": {"notes": ["at hole barriers under 0.23 eV the Fermi level is inside r²SCAN's own valence band, whose holes may hold the barrier up", "the search could add or remove atoms at the chemical potentials given, as if from a reservoir, and the interface energy includes what that gained; had the two crystals been their only source, with pure elements left over, the same cells would give 2.02 J/m², or less if those elements reacted in turn"]}, "run_times": ["structure search with the learned potential PET-MAD, 2 runs (134 to 156 atoms): 453 to 572 s each on 16 vCPUs (Intel Xeon).", "r²SCAN relaxation in our DFT code (156 atoms): 334 s on 16 vCPUs (Intel Xeon).", "r²SCAN single point in our DFT code (156 atoms): 972 s on 16 vCPUs (AMD EPYC)."]}